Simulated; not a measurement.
{"formula": "Y3RhPt8", "space_group": "R3m", "property": "Bader charges", "method": {"name": "r²SCAN, with Bader's analysis of the density", "program": "our DFT code", "known_error": "In our tests on over 100 crystals, our DFT code's and VASP's mean charges of an element differed by 0.01 e in the median, and by about 0.3 e at most, in perchlorates, where our DFT code's match a calculation with all the electrons."}, "notes": ["Sites are numbered by element in the order of the structure's list, and are given only where an element's atoms differ by 0.05 e or more.", "A Bader charge is not an oxidation state: in a salt it's usually smaller, and in an alloy it also counts how the atoms share the space.", "Our own script averages the atoms' charges, and gives any maximum of the density on a bond between two like atoms of a non-metal or metalloid to those atoms.", "Electrons between the atoms, as in an electride, count as an atom's unless the density has a maximum there.", "The values leave out spin–orbit coupling.", "The remaining notes are on the crystal's structure and ground state.", "The magnetic orders were compared without spin–orbit coupling, which is strong on Rh, and can change which is lowest.", "r²SCAN can give a metal moments that are too large, or that the real one lacks, and can choose the wrong order."], "structure": {"cell": {"a": 5.355, "c": 26.268}, "sites": [["Y", "3a", 0, 0, 0], ["Y", "3a", 0, 0, 0.1317], ["Y", "3a", 0, 0, 0.5238], ["Rh", "3a", 0, 0, 0.6459], ["Pt", "3a", 0, 0, 0.3206], ["Pt", "3a", 0, 0, 0.8211], ["Pt", "9b", 0.1666, 0.8334, 0.4044], ["Pt", "9b", 0.1683, 0.8317, 0.9041]], "relaxed_in": "r²SCAN", "starting_structure": "a calculated one from the Alexandria database"}, "values": {"mean_charges_e": {"Y": 1.83, "Rh": -0.18, "Pt": -0.66}, "charges_of_unlike_sites_e": {"Pt1": -0.5, "Pt2": -0.75, "Pt3": -0.66, "Pt4": -0.69}, "mean_basin_volumes_Å3": {"Y": 14.3, "Rh": 19.0, "Pt": 19.4}}, "ground_state": {"method": "r²SCAN", "program": "our DFT code", "energy_above_hull_meV_per_atom": 86, "magnetic_order": "antiferromagnetic"}, "run_times": {"this_property": ["Our DFT code, r²SCAN single point with Bader charges (24 atoms, 256 k-points, spin-polarised): 4.0 min on 16 vCPUs (Intel Xeon)."]}}